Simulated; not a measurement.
{"title": "Diffusion of Cu through Ir, by vacancies", "series": ["Cu in elemental metals, on the host's site", "Guests in Ir, on the host's site"], "method": "Plane-wave PAW DFT in our DFT code, in a neutral periodic cell of the ideal crystal, of fixed size, at 0 K, with no zero-point energy or spin–orbit coupling. The learned potential PET-OMat-S 1.0 proposed starting structures, and gives none of the values. r²SCAN relaxed them with quicker settings: a 2×2×2 k-mesh, a smearing of 0.2 eV, coarser grids, larger cores for a host's late metals, and plane waves that fade out around 390 eV. r²SCAN's energies are single points at those structures, on a 6×6×6 mesh (interpolated from a coarser one) with that cutoff at 570 eV and a search for lower electronic and magnetic states, and are extrapolated from a smearing of 0.1 eV to none. PBEsol, RPBE and optB86b-vdW gave single points on the coarse mesh, with spin only where r²SCAN has moments and with those structures stretched to each one's own lattice, and take r²SCAN's correction for the mesh.", "search": "The potential found 4 forms and tried 23 paths between them. r²SCAN then made 5 relaxations, screened the saddles that could matter by single points, and made 3 climbing-image elastic bands, from bent starts. No saddle's vibrations were calculated. The search allows one vacancy, within 4.9 Å of the guest, and at most one host atom on a wrong site, so it leaves out clusters of vacancies. This is diffusion through the perfect lattice, while in a real film grain boundaries are often much faster.", "definitions": "The migration barrier is the highest saddle of the lowest path found on which the guest can travel without end, over the defect's lowest form. The pair has to travel as a whole, so the vacancy must also get round the guest, or leave it and come back. A binding energy is positive where the two attract. The activation energies are the highest saddle over the lone guest on its site, with and without the cost of making the vacancy, and hold at low temperature while few guests are paired. But where a vacancy costs less than the binding energy, most guests on these sites are paired in equilibrium, so the one with equilibrium vacancies counts from the pair, and equals the migration barrier. Clusters aren't allowed for. A guest that prefers another sort of site has to pay that difference too. A removed host atom joins the host. A relaxation volume is by how much the defect would swell a free crystal, and directions are on the conventional cell's three axes.", "known_errors": "Against measurements, the main method's activation energies were 7% off on average (0.23 eV, and at worst 32% too low, for Pt in Pt) for self-diffusion in 9 metals, and 6% off on average (0.22 eV, and at worst 17% too high, for Al in Zr) for 14 solutes in Ni, W, Ti and Zr. Differences between guests in one host were off by 0.28 eV, which is 74% of their mean size, and 10 of the 11 over 0.3 eV had the right sign. That misses our mark for the differences. The barrier wasn't checked apart from the other terms. In tests, a final mesh 1.6 times as dense moved 9 barriers by 0.01 eV on average (0.4% of their size, and 0.03 eV at most), and 21 vacancies' formation energies by 0.03 eV on average (1.4% of their size, and 0.13 eV at most). Cells of twice the size moved 14 barriers by 0.09 eV on average (3.0% of their size, and 0.39 eV at most), and 12 vacancies' formation energies by 0.07 eV on average (2.3% of their size, and 0.29 eV at most). VASP in our DFT code's place moved 7 barriers by 0.01 eV on average (0.3% of their size, and 0.02 eV at most), and 4 vacancies' formation energies by 0.01 eV on average (0.3% of their size, and 0.02 eV at most). The search can miss a lower path or form. Of 53 routes that a test searched again, twice as hard and with other potentials, 4 ended with a saddle or a resting form over 0.1 eV lower, and 2 with one that much higher, by up to 23% of the barrier. Binding energies are less sure in proportion. The denser mesh moved 7 of them by 0.03 eV on average (9% of their size, and 0.06 eV at most), and the larger cells moved 10 by 0.04 eV (10%, and 0.14 eV at most).", "host": {"name": "Ir", "structure": "face-centred cubic", "space_group": "Fm-3m (225)", "r²SCAN lattice constants, Å": [3.845, 3.845, 3.845], "r²SCAN bulk modulus, GPa": 377, "supercell": "108 sites, at least 11.53 Å from their images"}, "values": {"migration barrier, eV": {"r²SCAN": 2.34, "PBEsol": 2.44, "RPBE": 2.19, "optB86b-vdW": 2.26}, "vacancy's formation energy, eV": {"r²SCAN": 1.66, "PBEsol": 1.84, "RPBE": 1.48, "optB86b-vdW": 1.75}, "activation energy with equilibrium vacancies, eV": {"r²SCAN": 4.0, "PBEsol": 4.31, "RPBE": 3.7, "optB86b-vdW": 4.04}, "binding energy of the lowest pair, eV": {"r²SCAN": 0.0, "PBEsol": -0.04, "RPBE": -0.03, "optB86b-vdW": -0.03}, "activation energy at a fixed concentration of vacancies, eV": {"r²SCAN": 2.34, "PBEsol": 2.47, "RPBE": 2.22, "optB86b-vdW": 2.29}, "r²SCAN binding energy of a pair 4.71 Å apart, eV": 0.0, "the path's highest hop that moves the guest": {"in which": "the guest moves 2.57 Å", "its top over the lowest pair, eV": {"r²SCAN": 0.84, "PBEsol": 0.9, "RPBE": 0.78, "optB86b-vdW": 0.83}}, "directions": "That barrier is for travel in all three dimensions.", "agreement": "r²SCAN, PBEsol, RPBE and optB86b-vdW put the migration barrier from 2.19 to 2.44 eV, a spread of 11% of r²SCAN's value."}, "rates": {"about": "Each is log₁₀ of a rate in s⁻¹, as ν exp(−E/kT) with that functional's energy. ν is 2.9 THz, the frequency in a sine-shaped well of the limiting hop's r²SCAN height, length and mass. That leaves out the entropy and the number of equivalent hops, which can add two or more decades, and an error of 0.1 eV is 0.75 decades at 400 °C.", "one pair's passages over the highest saddle": {"100 °C": {"r²SCAN": -19.2, "PBEsol": -20.4, "RPBE": -17.1, "optB86b-vdW": -18.0}, "400 °C": {"r²SCAN": -5.1, "PBEsol": -5.8, "RPBE": -3.9, "optB86b-vdW": -4.4}, "800 °C": {"r²SCAN": 1.5, "PBEsol": 1.0, "RPBE": 2.2, "optB86b-vdW": 1.9}}, "one guest atom's, with equilibrium vacancies": {"100 °C": {"r²SCAN": -41.6, "PBEsol": -45.8, "RPBE": -37.5, "optB86b-vdW": -42.1}, "400 °C": {"r²SCAN": -17.5, "PBEsol": -19.8, "RPBE": -15.2, "optB86b-vdW": -17.8}, "800 °C": {"r²SCAN": -6.3, "PBEsol": -7.8, "RPBE": -4.9, "optB86b-vdW": -6.5}}}, "the lowest form, in r²SCAN": {"form": "The guest is on a site of Ir, 0.0 Å from its centre. Empty site: Ir (4.7 Å from the guest).", "guest's nearest atoms' distances, Å": {"Ir": [2.71, 2.71, 2.71, 2.71, 2.72, 2.72, 2.72, 2.72, 2.72, 2.72, 2.73, 2.73]}, "guest's Bader charge, e": 0.38, "guest's Bader volume, Å³": 9.8, "guest's moment, μB": 0.0, "relaxation volume, Å³": -7.2, "atoms around the guest (x y z from it, Å)": "Ir 1.91 -0.01 -1.92; Ir -1.92 -0.01 1.91; Ir 1.92 -1.92 0.00; Ir 0.00 -1.92 1.92; Ir 0.00 1.92 -1.92; Ir -1.92 -0.02 -1.92; Ir -1.92 1.92 0.00; Ir 1.92 1.92 0.00; Ir 0.00 1.92 1.92; Ir 1.92 0.00 1.92; Ir -0.04 -1.95 -1.91; Ir -1.91 -1.95 -0.03"}, "the highest saddle, in r²SCAN": {"on a hop in which": "an atom of Ir moves 2.68 Å", "that atom's nearest atoms' distances, Å": {"Cu": [2.42], "Ir": [2.45, 2.5, 2.54, 2.8, 2.8, 3.08, 3.08]}, "guest's nearest atoms' distances, Å": {"Ir": [2.42, 2.56, 2.56, 2.63, 2.65, 2.65, 2.73, 2.73, 2.74, 2.74, 2.87]}, "guest's Bader charge, e": 0.34, "guest's Bader volume, Å³": 9.6, "guest's moment, μB": 0.0, "relaxation volume, Å³": -4.5, "atoms around the guest (x y z from it, Å)": "Ir -2.02 -0.94 -0.95; Ir 1.75 -0.07 1.87; Ir 1.75 1.87 -0.07; Ir -0.19 1.86 1.86; Ir 1.73 -2.01 -0.07; Ir 1.73 -0.07 -2.01; Ir -0.20 -2.01 1.84; Ir -0.20 1.84 -2.02; Ir -2.11 -0.13 1.73; Ir -2.11 1.74 -0.14; Ir -0.11 -2.03 -2.03"}, "path": {"about": "Energies here are r²SCAN's with the quicker settings, over form A, which is the lowest with the final ones. These hops can be repeated without end, and each round advances the guest by 1.36 Å along [1 0 1] on average.", "forms": {"A": {"energy, eV": 0.0, "form": "The guest is on a site of Ir, 0.0 Å from its centre. Empty site: Ir (4.7 Å from the guest)."}, "B": {"energy, eV": 0.04, "form": "The guest is on a site of Ir, 0.07 Å from its centre. Empty site: Ir (2.6 Å from the guest)."}}, "hops": [{"from": "B", "to": "B", "in which": "an atom of Ir moves 2.68 Å", "top, eV": 2.49}, {"from": "B", "to": "B", "in which": "the guest moves 2.57 Å", "top, eV": 0.99}]}, "run_times": ["r²SCAN relaxation of the perfect supercell, in our DFT code (108 atoms): 62 s on 16 vCPUs (AMD EPYC).", "r²SCAN single points at the full cutoff, on the fine mesh with a search for lower electronic states, and on the coarse mesh, in our DFT code, 7 runs (107 to 108 atoms): 1,008 to 1,385 s each on 16 vCPUs (AMD EPYC).", "single points in PBEsol, RPBE, optB86b-vdW, in our DFT code, 4 runs (107 to 108 atoms): 226 to 1,228 s each on 8 vCPUs (AMD EPYC).", "relaxations of a reference crystal or molecule in each functional, in our DFT code, 4 runs (1 atoms): 6 to 18 s each on 8 vCPUs (AMD EPYC).", "a search for forms and paths with the learned potential PET-OMat-S 1.0, which only proposes structures (107 atoms): 183 s on 8 vCPUs (AMD EPYC).", "a stretch of the search for the lowest path, which is many r²SCAN relaxations and elastic bands, in our DFT code (107 atoms): 667 s on 16 vCPUs (AMD EPYC).", "a search for single sites' forms with the learned potential PET-OMat-S 1.0, which only proposes structures, 2 runs (107 to 108 atoms): 34 to 73 s each on 4 vCPUs (AMD EPYC, Intel Xeon).", "r²SCAN relaxations of one site, in our DFT code, 2 runs (107 to 108 atoms): 65 to 82 s each on 8 vCPUs (AMD EPYC)."]}